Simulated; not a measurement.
{"formula": "HfFeSi", "space_group": "Pnma", "property": "phonon spectrum", "method": {"name": "harmonic phonons by finite displacements in r²SCAN", "program": "The DFT code for the forces and phonopy 4.13 for the interpolation, with our own scripts for the force constants and sums", "known_error": "In our tests on crystals that r²SCAN makes magnetic metals, the highest optical frequency at Γ, without any longitudinal shift, was typically 4% from the measured one and at worst 19% (12 crystals), but it gave a stable ferromagnet (hcp Co) a large imaginary mode in two programs."}, "notes": ["The force constants are from frozen waves at 9 distinct wavevectors, on a superlattice that is at least 14 Å across.", "The electrons are smeared by 0.15 eV, which weakens any anomaly that comes from the Fermi surface.", "The sums over the modes are given whether or not the crystal survives to each temperature, and leave out anharmonicity, thermal expansion, the electrons' part and the spins' part.", "The k-points can move a metal's low modes far: in our tests a denser mesh raised one by half in one metal, and made a large imaginary one real in another.", "An instability that the Fermi surface causes between the calculated wavevectors could be missed, as could a weak one to a uniform strain.", "The Debye temperature is that of a Debye spectrum with the same mean frequency, and can lie far from the usual one, which rests on the sound waves.", "The dispersion's lines are in the reciprocal axes of the conventional cell, and run from Γ up to the wave that doubles the primitive cell. A point with * is interpolated, which is least sure for the lowest branches, and can make a real mode imaginary.", "Wavevectors q are in the reciprocal axes of the conventional cell.", "The values leave out spin–orbit coupling.", "The remaining notes are on the crystal's structure and ground state.", "r²SCAN can give a metal moments that are too large, or that the real one lacks, and can choose the wrong order."], "caution": "Some of these results are doubtful; see the notes after them.", "structure": {"cell": {"a": 6.523, "b": 3.618, "c": 7.575}, "sites": [["Hf", "4c", -0.0339, 0.25, 0.1757], ["Fe", "4c", 0.3687, 0.25, 0.9398], ["Si", "4c", 0.236, 0.25, 0.6265]], "relaxed_in": "r²SCAN", "starting_structure": "a calculated one from the Materials Project"}, "values": {"has_imaginary_modes": false, "highest_frequency_cm-1": 410, "optical_frequencies_at_gamma_cm-1": [100, 103, 119, 126, 130, 133, 133, 142, 152, 167, 171, 180, 182, 184, 188, 200, 201, 209, 227, 235, 254, 325, 335, 359, 360, 378, 383, 383, 384, 389, 389, 392, 393], "frequencies_at_zone_boundary_cm-1": {"q = (0, 0, 1/2)": [66, 66, 72, 72, 107, 107, 120, 120, 139, 139, 142, 142, 174, 174, 174, 174, 191, 191, 205, 205, 212, 212, 242, 242, 346, 346, 351, 351, 379, 379, 385, 385, 387, 387, 394, 394], "q = (1/2, 0, 0)": [77, 77, 94, 94, 110, 110, 120, 120, 124, 124, 142, 142, 174, 174, 175, 175, 184, 184, 202, 202, 230, 230, 246, 246, 330, 330, 358, 358, 379, 379, 388, 388, 388, 388, 391, 391], "q = (1/2, 0, 1/2)": [90, 90, 105, 105, 110, 110, 112, 112, 131, 131, 132, 132, 173, 173, 175, 175, 190, 190, 206, 206, 214, 214, 246, 246, 343, 343, 351, 351, 380, 380, 386, 386, 390, 390, 390, 390], "q = (0, 1/2, 0)": [99, 99, 112, 112, 120, 120, 129, 129, 133, 133, 149, 149, 166, 166, 185, 185, 195, 195, 211, 211, 228, 228, 230, 230, 343, 343, 352, 352, 373, 373, 388, 388, 399, 399, 410, 410], "q = (1/2, 1/2, 1/2)": [103, 103, 103, 103, 128, 128, 128, 128, 137, 137, 137, 137, 174, 174, 174, 174, 203, 203, 203, 203, 229, 229, 229, 229, 349, 349, 349, 349, 382, 382, 382, 382, 405, 405, 405, 405], "q = (0, 1/2, 1/2)": [104, 104, 115, 115, 118, 118, 122, 122, 133, 133, 144, 144, 172, 172, 184, 184, 196, 196, 208, 208, 224, 224, 230, 230, 343, 343, 353, 353, 373, 373, 385, 385, 401, 401, 410, 410], "q = (1/2, 1/2, 0)": [109, 109, 109, 109, 122, 122, 122, 122, 138, 138, 138, 138, 175, 175, 175, 175, 203, 203, 203, 203, 232, 232, 232, 232, 348, 348, 348, 348, 382, 382, 382, 382, 405, 405, 405, 405]}, "dispersion_cm-1": {"(ζ, 0, 0)": {"ζ = 0": [0, 0, 0, 100, 103, 119, 126, 130, 133, 133, 142, 152, 167, 171, 180, 182, 184, 188, 200, 201, 209, 227, 235, 254, 325, 335, 359, 360, 378, 383, 383, 384, 389, 389, 392, 393], "ζ = 1/4*": [41, 50, 65, 102, 107, 110, 121, 123, 135, 136, 137, 151, 169, 170, 179, 182, 183, 184, 201, 201, 220, 229, 239, 252, 326, 334, 358, 359, 377, 382, 384, 386, 389, 390, 391, 392], "ζ = 1/2": [77, 77, 94, 94, 110, 110, 120, 120, 124, 124, 142, 142, 174, 174, 175, 175, 184, 184, 202, 202, 230, 230, 246, 246, 330, 330, 358, 358, 379, 379, 388, 388, 388, 388, 391, 391]}, "(0, ζ, 0)": {"ζ = 0": [0, 0, 0, 100, 103, 119, 126, 130, 133, 133, 142, 152, 167, 171, 180, 182, 184, 188, 200, 201, 209, 227, 235, 254, 325, 335, 359, 360, 378, 383, 383, 384, 389, 389, 392, 393], "ζ = 1/4*": [77, 87, 99, 105, 106, 120, 121, 122, 132, 137, 138, 139, 173, 176, 177, 184, 186, 193, 204, 205, 214, 227, 236, 244, 329, 345, 356, 357, 376, 379, 383, 389, 396, 398, 400, 401], "ζ = 1/2": [99, 99, 112, 112, 120, 120, 129, 129, 133, 133, 149, 149, 166, 166, 185, 185, 195, 195, 211, 211, 228, 228, 230, 230, 343, 343, 352, 352, 373, 373, 388, 388, 399, 399, 410, 410]}, "(0, 0, ζ)": {"ζ = 0": [0, 0, 0, 100, 103, 119, 126, 130, 133, 133, 142, 152, 167, 171, 180, 182, 184, 188, 200, 201, 209, 227, 235, 254, 325, 335, 359, 360, 378, 383, 383, 384, 389, 389, 392, 393], "ζ = 1/4*": [35, 39, 57, 94, 95, 115, 122, 131, 135, 138, 141, 147, 169, 170, 178, 183, 186, 189, 202, 205, 208, 221, 237, 249, 332, 341, 355, 358, 378, 381, 383, 385, 387, 389, 393, 393], "ζ = 1/2": [66, 66, 72, 72, 107, 107, 120, 120, 139, 139, 142, 142, 174, 174, 174, 174, 191, 191, 205, 205, 212, 212, 242, 242, 346, 346, 351, 351, 379, 379, 385, 385, 387, 387, 394, 394]}}, "density_of_states": {"bin_width_cm-1": 25, "percent_of_modes": [0, 0, 2, 5, 13, 13, 4, 12, 9, 7, 0, 0, 0, 6, 6, 17, 5]}, "mean_frequency_cm-1": 231, "mean_frequency_by_element_cm-1": {"Hf": 131, "Fe": 212, "Si": 350}, "debye_temperature_of_the_mean_frequency_K": 443, "widest_gap_cm-1": 71, "branch_groups": [{"branches": 12, "range_cm-1": [0, 152], "kinetic_energy_percent": {"Hf": 88}}, {"branches": 12, "range_cm-1": [166, 254], "kinetic_energy_percent": {"Fe": 84}}, {"branches": 4, "range_cm-1": [325, 360], "kinetic_energy_percent": {"Si": 85, "Fe": 13}}, {"branches": 8, "range_cm-1": [373, 410], "kinetic_energy_percent": {"Si": 90}}], "zero_point_energy_meV_per_atom": 43.0, "vibrational_free_energy_meV_per_atom": {"50 K": 43, "100 K": 40, "200 K": 27, "298 K": 4, "600 K": -109, "1000 K": -315}, "vibrational_entropy_J_per_K_mol_atoms": {"50 K": 1.8, "100 K": 7.4, "200 K": 18.5, "298 K": 26.8, "600 K": 43.2, "1000 K": 55.7}, "isochoric_heat_capacity_J_per_K_mol_atoms": {"50 K": 4.6, "100 K": 12.0, "200 K": 19.5, "298 K": 22.1, "600 K": 24.2, "1000 K": 24.7}, "isochoric_specific_heat_at_298_K_J_per_g_K": 0.253, "mean_on_site_force_constant_N_per_m": {"Hf": 209, "Fe": 160, "Si": 213}, "rms_displacement_along_one_axis_at_298_K_Å": {"Hf": 0.058, "Fe": 0.065, "Si": 0.064}, "rms_displacement_along_one_axis_at_0_K_Å": {"Hf": 0.028, "Fe": 0.04, "Si": 0.044}, "rms_displacement_by_axis_at_298_K_Å": {"Hf": {"a": 0.058, "b": 0.058, "c": 0.057}, "Fe": {"a": 0.063, "b": 0.071, "c": 0.06}, "Si": {"a": 0.062, "b": 0.061, "c": 0.069}}}, "ground_state": {"method": "r²SCAN", "program": "dft", "energy_above_hull_meV_per_atom": 0, "magnetic_order": "ferromagnetic"}, "notes_on_the_results": {"notes": ["The zone's boundary is listed only where a wave doubles the cell. The softest mode there has 76% of its kinetic energy on Hf and 15% on Fe, and moves the atoms mostly along a. Hf moves furthest.", "It's calculated as a metal, without LO–TO splitting, so if the real crystal has a gap, the top of each band of modes may be too low.", "The forces are those of its calculated ferromagnetic order at 0 K."]}, "run_times": {"this_property": ["r²SCAN single point, 70 runs (spin-polarised): from 32 s (12 atoms, 512 k-points) to 21 min (48 atoms, 128 k-points) on 16 vCPUs, summing to 5.2 h.", "phonopy, phonon spectrum and thermal properties from given force constants (12 atoms): 2 s on 4 vCPUs (AMD EPYC).", "phonopy, phonon density of states from given force constants (12 atoms): 1 s on 4 vCPUs (AMD EPYC).", "phonopy, phonon dispersion from given force constants (12 atoms): 1 s on 4 vCPUs (AMD EPYC).", "Together these used 84 vCPU-hours."]}}